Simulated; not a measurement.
{"formula": "NbMnNi2", "space_group": "P4/mmm", "property": "Bader charges", "method": {"name": "r²SCAN, with Bader's analysis of the density", "program": "our DFT code", "known_error": "In our tests on over 100 crystals, our DFT code's and VASP's mean charges of an element differed by 0.01 e in the median, and by about 0.3 e at most, in perchlorates, where our DFT code's match a calculation with all the electrons."}, "notes": ["A Bader charge is not an oxidation state: in a salt it's usually smaller, and in an alloy it also counts how the atoms share the space.", "Our own script averages the atoms' charges, and gives any maximum of the density on a bond between two like atoms of a non-metal or metalloid to those atoms.", "Electrons between the atoms, as in an electride, count as an atom's unless the density has a maximum there.", "The remaining notes are on the crystal's structure and ground state.", "r²SCAN can give a metal moments that are too large, or that the real one lacks, and can choose the wrong order."], "values": {"mean_charges_e": {"Nb": 0.99, "Mn": 0.21, "Ni": -0.6}, "mean_basin_volumes_Å3": {"Nb": 13.2, "Mn": 11.5, "Ni": 12.9}}, "structure": {"cell": {"a": 3.669, "c": 3.756}, "sites": [["Nb", "1a", 0, 0, 0], ["Mn", "1c", 0.5, 0.5, 0], ["Ni", "2e", 0, 0.5, 0.5]], "relaxed_in": "r²SCAN", "starting_structure": "a calculated one from the Alexandria database"}, "ground_state": {"method": "r²SCAN", "program": "our DFT code", "energy_above_hull_meV_per_atom": 101, "magnetic_order": "ferrimagnetic"}, "run_times": {"this_property": ["Our DFT code, r²SCAN single point with Bader charges (4 atoms, 3,888 k-points, spin-polarised): 66 s on 4 vCPUs (AMD EPYC)."]}}